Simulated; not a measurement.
{"material": "amorphous Y₀.₆Ga₀.₄O₁.₅ on Si", "family": "amorphous insulators on silicon, germanium and other cubic channels", "design": {"channel": "Si", "host": "Y", "guest": "Ga", "share": 0.4, "nitrogen": 0}, "what": "one cell of amorphous Y₀.₆Ga₀.₄O₁.₅", "formula": "Ga17Y25O63", "method": "Quenched from the melt with the learned potential PET-MAD, which also gave the vibrations, and relaxed with its cell in r²SCAN (our DFT code). The gap with vibrations is from one snapshot, so its difference from the gap at rest is noisy. A gap is at Γ. It passes over one filled level for every 20 anions, and up to as many empty ones that are spread over fewer than ten atoms. The optical permittivity is from r²SCAN in VASP.", "check_against_measurements": {"summary": "This method failed its check, against internal photoemission from one group on 12 channels and photoemission from seven groups on silicon. Between channels, a change in the insulator's conduction edge over the channel's valence edge was 0.68 eV off (root mean square), where 0.5 was allowed and predicting no change gives 0.70. A change of insulator was 0.69 eV off for electrons, against 0.64, and 0.87 for holes, against 0.92. Without silica, both were about twice as far off as predicting no change. Against internal photoemission, the conduction edges of insulators other than silica lay 0.5 eV too low on silicon, on average, and 0.5 eV too high on germanium. Barriers for holes were 0.7 eV too high on average, and Al₂O₃'s and HfO₂'s on silicon 0.9 to 2.3 eV too high. Nine of the alloy channels weren't compared, SiGe among them. The channel's gap, which the barrier for electrons subtracts, is unchecked, as are the density, the permittivity and the bonds.", "properties": {}}, "caveats": ["By our own rule, a cell is partly crystallised if its cations' strongest Bragg peak is over half a perfect crystal's. Glassy ones have 0.15 to 0.4 of it, and some lie between.", "The hybrid's gaps of these glasses can miss those of real films by about 2 eV either way. Silica's is 9.9 eV against a measured 8.9 (Afanas'ev and Stesmans, 2000)."], "quench_ps": 14.1, "partly_crystallised": false, "density_g_cm3": 5.128, "optical_permittivity_zz": 3.688, "gap_ev": {"r2scan": 3.68, "hse06": 4.733, "dielectric_dependent_pbe0": 5.669, "dielectric_dependent_pbe0_with_vibrations": 5.493}, "cations": {"Ga": {"anions_around": 4.412, "median_bond_angstrom": 1.864}, "Y": {"anions_around": 6.48, "median_bond_angstrom": 2.301}}, "largest_force_left_ev_angstrom": 0.023, "structure_from_learned_potential": {"lattice_angstrom": [[11.292, 0.0, 0.0], [0.0, 11.292, 0.0], [0.0, 0.0, 11.292]], "sites_fractional": [["O", 0.8411, 0.9142, 0.791], ["Y", 0.2267, 0.6057, 0.4357], ["O", 0.1063, 0.7316, 0.1176], ["O", 0.6486, 0.5469, 0.8595], ["O", 0.2083, 0.6134, 0.7335], ["O", 0.8434, 0.6763, 0.6514], ["Ga", 0.2715, 0.7596, 0.7787], ["Ga", 0.6483, 0.6704, 0.4254], ["Y", 0.7623, 0.4075, 0.9564], ["Ga", 0.1049, 0.0851, 0.273], ["Ga", 0.4239, 0.3916, 0.5839], ["Ga", 0.4441, 0.6436, 0.6005], ["Y", 0.0308, 0.9463, 0.7577], ["O", 0.1953, 0.02, 0.8556], ["O", 0.0824, 0.0417, 0.4286], ["O", 0.9295, 0.2804, 0.9348], ["Ga", 0.0754, 0.8197, 0.2502], ["O", 0.7, 0.3223, 0.3871], ["O", 0.7985, 0.8052, 0.0592], ["Y", 0.4111, 0.443, 0.2944], ["O", 0.7518, 0.0612, 0.1474], ["O", 0.4254, 0.2779, 0.4401], ["Y", 0.6065, 0.1956, 0.0857], ["Ga", 0.4869, 0.49, 0.8888], ["O", 0.1284, 0.7763, 0.3971], ["O", 0.7505, 0.3156, 0.1373], ["O", 0.6529, 0.8837, 0.6159], ["O", 0.4516, 0.9962, 0.7783], ["O", 0.2078, 0.4219, 0.3746], ["Y", 0.0071, 0.5944, 0.7299], ["Y", 0.575, 0.1985, 0.7716], ["Ga", 0.0095, 0.1659, 0.0241], ["O", 0.933, 0.4072, 0.318], ["Y", 0.4635, 0.9417, 0.9765], ["O", 0.0482, 0.5717, 0.5182], ["O", 0.5919, 0.0944, 0.3554], ["O", 0.1808, 0.8459, 0.6739], ["O", 0.7712, 0.5629, 0.0893], ["Ga", 0.7979, 0.8282, 0.6674], ["O", 0.2882, 0.4212, 0.1457], ["Y", 0.3444, 0.2808, 0.0127], ["O", 0.5498, 0.3372, 0.9447], ["Y", 0.9321, 0.2838, 0.7161], ["Y", 0.1138, 0.3649, 0.2158], ["O", 0.2214, 0.1948, 0.292], ["Y", 0.1397, 0.8915, 0.997], ["O", 0.1426, 0.2643, 0.0231], ["Ga", 0.6524, 0.9951, 0.4811], ["O", 0.4648, 0.5935, 0.0177], ["O", 0.7464, 0.3147, 0.7784], ["Ga", 0.9425, 0.0362, 0.5153], ["O", 0.963, 0.1016, 0.662], ["O", 0.6303, 0.8347, 0.3862], ["Y", 0.9396, 0.7232, 0.46], ["O", 0.9152, 0.5218, 0.8865], ["O", 0.3188, 0.6373, 0.2554], ["O", 0.6052, 0.6343, 0.5752], ["O", 0.3998, 0.5227, 0.4899], ["O", 0.3544, 0.9459, 0.34], ["O", 0.4284, 0.7526, 0.7228], ["Ga", 0.9673, 0.4297, 0.4775], ["O", 0.3798, 0.2148, 0.8221], ["O", 0.4772, 0.2911, 0.1927], ["O", 0.6268, 0.087, 0.9264], ["O", 0.5705, 0.5904, 0.3027], ["O", 0.4366, 0.5074, 0.7235], ["Y", 0.7463, 0.4759, 0.2647], ["Y", 0.4451, 0.7816, 0.296], ["Y", 0.7017, 0.4937, 0.6758], ["Y", 0.7782, 0.9679, 0.9549], ["O", 0.5512, 0.8381, 0.1317], ["O", 0.0226, 0.2844, 0.5245], ["Ga", 0.5901, 0.2385, 0.4743], ["Y", 0.7439, 0.8887, 0.2301], ["O", 0.2692, 0.0844, 0.5974], ["Ga", 0.5423, 0.8685, 0.7359], ["O", 0.1343, 0.9575, 0.1823], ["Ga", 0.0502, 0.3997, 0.9425], ["O", 0.9922, 0.1779, 0.1938], ["O", 0.9319, 0.8809, 0.5731], ["O", 0.0722, 0.5015, 0.0676], ["Ga", 0.2569, 0.4569, 0.7605], ["Y", 0.4092, 0.1234, 0.2855], ["O", 0.0917, 0.405, 0.7841], ["Y", 0.2061, 0.2437, 0.4934], ["O", 0.7968, 0.6155, 0.3946], ["O", 0.81, 0.0394, 0.4201], ["O", 0.6119, 0.8396, 0.8828], ["O", 0.8798, 0.445, 0.6191], ["O", 0.3664, 0.7478, 0.4887], ["O", 0.5755, 0.3456, 0.6134], ["Y", 0.9408, 0.6596, 0.0276], ["O", 0.3112, 0.4514, 0.9133], ["O", 0.0346, 0.7648, 0.8781], ["O", 0.9176, 0.8218, 0.2873], ["Y", 0.6323, 0.6887, 0.0116], ["Y", 0.2461, 0.9114, 0.5003], ["Ga", 0.3083, 0.0847, 0.7557], ["O", 0.2737, 0.3569, 0.6337], ["O", 0.4211, 0.0928, 0.0861], ["O", 0.3034, 0.7985, 0.9394], ["Y", 0.8122, 0.1958, 0.2864], ["O", 0.978, 0.0201, 0.9652], ["O", 0.6167, 0.1183, 0.5866], ["Y", 0.2706, 0.5968, 0.0664]]}, "structure_after_r2scan": {"lattice_angstrom": [[11.333, -0.172, 0.039], [-0.172, 11.222, -0.038], [0.039, -0.038, 11.246]], "sites_fractional": [["O", 0.8457, 0.904, 0.7953], ["Y", 0.2273, 0.6055, 0.4385], ["O", 0.1078, 0.7303, 0.1176], ["O", 0.6494, 0.5484, 0.8582], ["O", 0.2105, 0.6101, 0.7299], ["O", 0.8451, 0.6738, 0.651], ["Ga", 0.2703, 0.7597, 0.7772], ["Ga", 0.6473, 0.6732, 0.4259], ["Y", 0.7599, 0.4077, 0.9563], ["Ga", 0.1034, 0.0856, 0.2728], ["Ga", 0.4221, 0.3894, 0.5851], ["Ga", 0.445, 0.6435, 0.6025], ["Y", 0.0321, 0.9455, 0.7566], ["O", 0.1975, 0.0161, 0.8533], ["O", 0.0845, 0.0425, 0.4298], ["O", 0.9258, 0.277, 0.9373], ["Ga", 0.0788, 0.8195, 0.2505], ["O", 0.701, 0.3265, 0.3908], ["O", 0.8002, 0.8077, 0.0597], ["Y", 0.409, 0.4447, 0.2951], ["O", 0.7546, 0.0631, 0.1476], ["O", 0.424, 0.2773, 0.4402], ["Y", 0.6058, 0.1928, 0.0898], ["Ga", 0.4869, 0.4901, 0.8881], ["O", 0.1307, 0.7748, 0.3965], ["O", 0.7497, 0.3171, 0.1387], ["O", 0.6575, 0.8873, 0.6172], ["O", 0.4537, 0.9979, 0.7772], ["O", 0.2046, 0.4208, 0.3766], ["Y", 0.0094, 0.5954, 0.7303], ["Y", 0.5732, 0.1994, 0.7736], ["Ga", 0.0075, 0.1641, 0.0245], ["O", 0.9298, 0.408, 0.3149], ["Y", 0.4642, 0.9385, 0.9776], ["O", 0.0473, 0.571, 0.5165], ["O", 0.5919, 0.0983, 0.3533], ["O", 0.177, 0.8395, 0.6714], ["O", 0.7693, 0.5643, 0.0888], ["Ga", 0.7979, 0.8257, 0.6668], ["O", 0.2876, 0.4211, 0.1461], ["Y", 0.3453, 0.2801, 0.0148], ["O", 0.549, 0.338, 0.9461], ["Y", 0.9279, 0.2833, 0.7168], ["Y", 0.113, 0.3646, 0.2156], ["O", 0.2224, 0.1966, 0.2903], ["Y", 0.1407, 0.8913, 0.9961], ["O", 0.1412, 0.2643, 0.0206], ["Ga", 0.6532, 0.9979, 0.4795], ["O", 0.4649, 0.5946, 0.0174], ["O", 0.7448, 0.3154, 0.778], ["Ga", 0.943, 0.0404, 0.515], ["O", 0.9632, 0.1016, 0.6656], ["O", 0.6315, 0.8377, 0.3862], ["Y", 0.9416, 0.7226, 0.4606], ["O", 0.9147, 0.5207, 0.8859], ["O", 0.3187, 0.6374, 0.2566], ["O", 0.6058, 0.6359, 0.5768], ["O", 0.398, 0.5217, 0.4921], ["O", 0.355, 0.9452, 0.3388], ["O", 0.4275, 0.7549, 0.7233], ["Ga", 0.9657, 0.4269, 0.4752], ["O", 0.3804, 0.2158, 0.8232], ["O", 0.4768, 0.2936, 0.1926], ["O", 0.6281, 0.0883, 0.9275], ["O", 0.5697, 0.5908, 0.3027], ["O", 0.4351, 0.507, 0.7243], ["Y", 0.7427, 0.4779, 0.2646], ["Y", 0.4471, 0.7838, 0.2962], ["Y", 0.705, 0.4955, 0.6745], ["Y", 0.778, 0.9697, 0.9543], ["O", 0.5523, 0.8399, 0.1308], ["O", 0.0143, 0.2776, 0.5154], ["Ga", 0.5877, 0.2397, 0.4744], ["Y", 0.7511, 0.8911, 0.2317], ["O", 0.2693, 0.0833, 0.5968], ["Ga", 0.5446, 0.8714, 0.7354], ["O", 0.1359, 0.9593, 0.1814], ["Ga", 0.0501, 0.3965, 0.9427], ["O", 0.9928, 0.1778, 0.1955], ["O", 0.9293, 0.8831, 0.5703], ["O", 0.0723, 0.5007, 0.0669], ["Ga", 0.2563, 0.4543, 0.761], ["Y", 0.4069, 0.1252, 0.2865], ["O", 0.0895, 0.4041, 0.7834], ["Y", 0.2006, 0.2405, 0.493], ["O", 0.7943, 0.6196, 0.3943], ["O", 0.8112, 0.0435, 0.419], ["O", 0.6123, 0.841, 0.8821], ["O", 0.8807, 0.4422, 0.6184], ["O", 0.3695, 0.7495, 0.4903], ["O", 0.5727, 0.3465, 0.6146], ["Y", 0.9413, 0.6591, 0.0276], ["O", 0.31, 0.4499, 0.914], ["O", 0.0381, 0.761, 0.8772], ["O", 0.9213, 0.8225, 0.2881], ["Y", 0.6342, 0.6901, 0.0115], ["Y", 0.2482, 0.91, 0.4997], ["Ga", 0.311, 0.0837, 0.7545], ["O", 0.2709, 0.3518, 0.6346], ["O", 0.4194, 0.0909, 0.0862], ["O", 0.3026, 0.7974, 0.9392], ["Y", 0.8143, 0.2031, 0.2882], ["O", 0.9801, 0.0167, 0.964], ["O", 0.6141, 0.1189, 0.5857], ["Y", 0.2711, 0.5969, 0.0662]]}, "run_times": ["r²SCAN and HSE06 on the channel's crystal in our DFT code (8 atoms): 26 s on 16 vCPUs (Intel Xeon).", "melt, quench and vibrations of the glass with PET-MAD, 6 runs (105 atoms): 2,072 to 2,583 s each on 4 vCPUs (AMD EPYC).", "r²SCAN relaxation of the glass in our DFT code, 6 runs (105 atoms): 153 to 570 s each on 16 vCPUs (AMD EPYC, Intel Xeon).", "levels of the glass in our DFT code, once with HSE06 and twice with dielectric-dependent PBE0, 6 runs (105 atoms): 259 to 563 s each on 16 vCPUs (AMD EPYC, Intel Xeon).", "melt and quench of the insulator on the channel with PET-MAD, 10 runs (224 atoms): 663 to 2,727 s each on 16 vCPUs (AMD EPYC, Intel Xeon).", "r²SCAN relaxation of the stack in our DFT code, 10 runs (224 atoms): 128 to 267 s each on 16 vCPUs (AMD EPYC, Intel Xeon)."]}